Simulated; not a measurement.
{"step": "MoOI3* → MoOI2* + I*", "covered_by": "O*, 9 in the cell, or 8.0 a nm²", "face": "Mo(110)", "about": "Part of a network of reactions for the thermal atomic layer deposition of Mo on itself. The slab was cut from the crystal at rev-vdW-DF2's lattice (a = 3.149 Å), and is 6.7 Å thick, with its lowest 50% of atoms held. In rev-vdW-DF2's tests of this slab with Cl, CO and an adatom, a finer k-mesh than the energies' moved an energy of adsorption by up to 0.03 eV (1.5%), a wider cell (where the site was the same) by 0.02 eV (0.8%), and more held layers by 0.02 eV (0.9%), where the percentages are of those energies' mean size. ", "method": "Plane-wave PAW DFT in our DFT code. rev-vdW-DF2 made the structures and vibrations, from starts that learned potentials proposed, and r²SCAN+rVV10, optB88-vdW and RPBE are single points on those structures. optB88-vdW is close kin to rev-vdW-DF2, so their agreement shows little. RPBE has no dispersion, so it binds large fragments too weakly, to the slab and to each other. A star marks what is adsorbed. Energies are electronic, with no zero-point energy unless they say so. PET-MAD ran with D3 dispersion. The slab is Mo64, with its lowest 32 atoms held, in a cell of 1.12 nm² by 22.5 Å, with a dipole correction. Its k-mesh is 2×2 shifted for structures and 3×3 for energies, which are extrapolated from a Gaussian smearing of 0.2 eV. Each energy had a search for lower electronic states. rev-vdW-DF2's also tested for a magnet, and the other methods have spin only where it found one. In a bond or a structure the slab's atoms are marked (s) and the layer's (l), and z is from the slab's highest atom under the layer alone. Atoms count as bonded within 1.22 times the sum of their covalent radii plus 0.1 Å, and hollows of different stacking aren't told apart. Wavenumbers are with the slab held still, so by the reduced mass the stretch of a bond to one of its atoms is too low, by up to about half where that atom is much the lighter. The layer is held still too, so the stretch of a heavy atom's bond to one of its light atoms can be several times too low. The layer's copies are spectators, and whatever the equation names is added to them. Every structure has that same count, which stay whole on the slab but are arranged anew, and its energy is taken against the layer alone, as its own search arranged it, which needn't be the lowest way. What is added can squeeze the spectators into the rest of a small cell, which can cost more than on a wide face at this coverage. Only a metal atom that is added, bare or in a complex, may bond to spectators, and not if one of its ligands is their like. Any other bond to one counts as another species, and so as another step. Whether such a layer would form, or last at a process's temperature, isn't tested here. Each reactant and product is at its lowest found, in a cell of its own with the whole layer.", "the_layer_alone_in_rev-vdW-DF2": {"copies_by_their_bonds": {"O to 3 Mo": 9}}, "search": "The learned potential PET-MAD began 18 scans and 40 guesses with the bonds half made, tried tops in 80 further arrangements of the spectators, and refined the lowest. DFT tried 3 of its lowest paths, and a lower one may exist. Moves between sites, of the spectators too, are taken to be faster than the step.", "known_errors": ["Against 15 barriers of small molecules on Ru, Rh, Ir and NiAl, derived from measurements (three are those of functionals that match molecular beams, one of them RPBE), the mean absolute error was 0.41 eV (46% of the mean size) in rev-vdW-DF2, 0.50 (55%) in r²SCAN+rVV10, 0.35 (39%) in optB88-vdW and 0.16 (18%) in RPBE. On average rev-vdW-DF2 put the 7 from the gas 0.56 eV (77%) too low, the 5 splittings on the surface 0.29 eV (31%) too low and the 3 recombinations 0.28 eV (22%) too high. In rev-vdW-DF2, 29 differences between them of over 0.2 eV (0.87 on average) were 58% off, and 86% had the right sign. So rev-vdW-DF2 missed our pass mark (0.2 eV and 25%, with differences under 50% off and 85% right in sign). RPBE met it. Trends between faces are barely tested. No measured case had a halogen, a precursor or a large ligand, or was on Mo or a silicide.", "In all 26 whole reactions that were checked against tabulated enthalpies (of metal halides, carbonyls and RuO₄), all four methods put the way from the gaseous precursor to the film too far uphill, by a mean 1.6 to 1.9 eV a molecule (47% to 57% of the mean size). Their spread doesn't show this error, and how it's shared among the steps is unknown.", "That check is of clean faces. Among spectators only two values were checked, water's binding among O on Ru and CO's barrier to burning among O on Rh (with 0.44 of a layer, against the measured 0.5), and the mean absolute error was 0.18 eV (20% of the mean size) in rev-vdW-DF2, 0.33 (37%) in r²SCAN+rVV10, 0.18 (21%) in optB88-vdW and 0.27 (30%) in RPBE. These are too few for a pass.", "A lower arrangement may exist. A fragment that is no step's reactant has seldom had such a start.", "Of 161 random states and tops on covered faces, a search twice as long from another seed found one lower by over 0.1 eV for 29 (18%), by 1.12 eV at most, and only a higher one for 25. It found one for 1 of the 2 that had none.", "In 14 random cases with no spin in the narrower cells, VASP's r²SCAN+rVV10 gave the saddles' heights over their two ends within 0.008 eV of this program's on average (1.0% of their mean size), and 0.04 eV at worst."], "outcome": "The top is a saddle that was converged on DFT's forces, with a negative curvature along its mode. DFT relaxations from its two sides gave the structures before and after it. Those could stop at 0.05 eV/Å, so either may be a shelf and no true minimum.", "top_above_the_reactants_eV": {"covered": {"rev-vdW-DF2": 0.59, "r²SCAN+rVV10": 0.6, "optB88-vdW": 0.61, "RPBE": 0.65, "range": "0.06 eV, 10% of their mean size (0.02 eV without RPBE)"}, "clean": {"rev-vdW-DF2": 0.21, "r²SCAN+rVV10": 0.27, "optB88-vdW": 0.19, "RPBE": 0.15}}, "top_above_the_products_eV": {"covered": {"rev-vdW-DF2": 0.82, "r²SCAN+rVV10": 0.85, "optB88-vdW": 0.74, "RPBE": 0.93, "range": "0.19 eV, 23% of their mean size (0.11 eV without RPBE)"}, "clean": {"rev-vdW-DF2": 0.45, "r²SCAN+rVV10": 0.51, "optB88-vdW": 0.44, "RPBE": 0.48}}, "reaction_energy_eV": {"covered": {"rev-vdW-DF2": -0.23, "r²SCAN+rVV10": -0.25, "optB88-vdW": -0.13, "RPBE": -0.29, "range": "0.16 eV, 71% of their mean size (0.12 eV without RPBE)", "signs": "agree"}, "clean": {"rev-vdW-DF2": -0.24, "r²SCAN+rVV10": -0.24, "optB88-vdW": -0.25, "RPBE": -0.32}}, "rise_of_the_top_from_the_clean_face_eV": {"rev-vdW-DF2": 2.64, "r²SCAN+rVV10": 2.77, "optB88-vdW": 2.78, "RPBE": 3.13, "range": "0.49 eV, 17% of their mean size (0.14 eV without RPBE)", "signs": "agree"}, "rates": {"about": "By transition-state theory, at kT/h over the highest in free energy of the top and the two sides, with no tunnelling, diffusion or count of equivalent paths. Where two fragments meet, a constant is per site, and is to be multiplied by both coverages. The adsorbate's atoms vibrate harmonically on a rigid slab, with imaginary modes and those under 50 cm⁻¹ raised to that, which understates the entropy of what is loosely bound. They leave out the layer's own vibrations and the entropy of its arrangements.", "°C": [200, 300, 400], "forward": {"rev-vdW-DF2_zero_point_change_to_the_top_eV": -0.01, "rev-vdW-DF2_prefactor_over_the_top_at_300_°C_per_s": "3.0e+12", "log10_rate_constant_per_s": {"rev-vdW-DF2": [6.2, 7.3, 8.1], "r²SCAN+rVV10": [6.1, 7.2, 8.0], "optB88-vdW": [6.0, 7.2, 8.0], "RPBE": [5.6, 6.8, 7.7], "range": [0.6, 0.5, 0.4], "range_without_RPBE": [0.2, 0.1, 0.1]}}, "backward": {"rev-vdW-DF2_zero_point_change_to_the_top_eV": 0.0, "rev-vdW-DF2_prefactor_over_the_top_at_300_°C_per_s": "1.7e+12", "log10_rate_constant_per_s": {"rev-vdW-DF2": [3.6, 5.1, 6.1], "r²SCAN+rVV10": [3.2, 4.8, 5.9], "optB88-vdW": [4.3, 5.7, 6.7], "RPBE": [2.3, 4.0, 5.3], "range": [2.0, 1.7, 1.4], "range_without_RPBE": [1.1, 0.9, 0.8]}}}, "in_rev-vdW-DF2": {"apart": {"MoOI3*": "Mo to 4 Mo; I to 2 Mo (×2); I to 3 Mo; O to 3 Mo", "MoOI2*": "Mo to 4 Mo; I to 3 Mo (×2); O to 3 Mo", "I*": "I to 4 Mo"}, "along_the_path": {"before": {"eV_against_the_top_on_the_structures_mesh": -0.09, "parting_Mo1–I2_Å": 2.88, "bonded": "Mo to 4 Mo; I to 2 Mo (×2); I to 3 Mo; O to 3 Mo"}, "top": {"eV_against_the_top_on_the_structures_mesh": 0.0, "parting_Mo1–I2_Å": 3.23, "bonded": "Mo to 4 Mo; I to 3 Mo (×3); O to 2 Mo"}, "after": {"eV_against_the_top_on_the_structures_mesh": -0.03, "parting_Mo1–I2_Å": 3.71, "bonded": "Mo to 4 Mo; I to 3 Mo (×3); O to 2 Mo"}}, "at_the_top": {"bonds_to_the_slab_Å": {"Mo1–Mo(s)": [2.46, 2.66, 2.66, 3.03], "I2–Mo(s)": [2.88, 2.95, 3.27], "I3–Mo(s)": [2.86, 2.94, 3.05], "I4–Mo(s)": [2.98, 3.02, 3.2], "O5–Mo(s)": [2.0, 2.12]}, "own_bonds_Å": {"Mo1–I2": 3.23, "Mo1–I3": 2.98, "Mo1–I4": 2.85, "Mo1–O5": 2.0}, "bader_charge_e": -1.19, "bader_charges_e": {"Mo1": 0.64, "I2": -0.21, "I3": -0.29, "I4": -0.29, "O5": -1.04}, "work_function_eV": {"the_layer_alone": 5.43, "with_it": 4.88}, "wavenumbers_cm-1": "25 45 50 67 81 89 93 105 109 139 157 205 327 494 526", "to_the_nearest_spectators_Å": ["O5–O(l) 2.62", "I2–O(l) 2.92", "I2–O(l) 3.21"], "structure_Å": "Mo1 0.00 0.00 1.70; I2 -1.32 -2.85 2.43; I3 0.84 2.81 2.22; I4 2.71 -0.42 2.47; O5 -1.96 -0.13 1.35; Mo(s) -2.07 1.15 -0.19; Mo(s) -1.25 -1.43 -0.16; Mo(s) 0.72 1.27 -0.28; Mo(s) 1.45 -1.37 -0.06; Mo(s) -2.99 -3.96 -0.15; Mo(s) -0.28 -3.97 -0.02; Mo(s) 2.44 3.86 -0.15; Mo(s) -0.22 3.79 -0.25; Mo(s) 3.38 1.26 -0.16; Mo(s) 4.14 -1.29 -0.04; O(l) -3.34 2.09 1.05; O(l) 1.24 -3.05 1.04; O(l) -0.63 -5.67 1.07"}}, "doubts": ["Some of these results are doubtful; see the notes after them."], "notes_on_the_results": {"doubts": ["In rev-vdW-DF2 2 of 5 starts of MoOI3* on the clean face didn't stay as they were. The lowest of those became MoOI2* + I*, 0.15 eV above the given state, which may be short-lived.", "In rev-vdW-DF2 3 of 5 starts of MoOI2* on the clean face didn't stay as they were. The lowest of those became MoOI* + I*, 0.50 eV below the given state, which may be short-lived.", "On a rigid slab the saddle has no imaginary mode, so its lowest one is left out of the rates."]}, "run_times": ["a search for a fragment's layers with the learned potential PET-MAD (89 atoms): 1,288 s on 16 vCPUs (AMD EPYC).", "anneals by molecular dynamics, and relaxations with a learned potential, and not DFT (73 atoms): 126 s on one shared H100.", "relaxations with a learned potential, and not DFT (73 atoms): 1 s on one shared H100.", "rev-vdW-DF2 relaxation of a slab in our DFT code, 5 runs (73 atoms): 36 to 61 s each on 16 vCPUs (AMD EPYC).", "rev-vdW-DF2 single point on a slab in our DFT code, with a search for lower electronic states, 3 runs (73 to 78 atoms): 18 to 466 s each on 16 vCPUs (AMD EPYC).", "a search for a fragment's poses with the learned potential PET-MAD (69 atoms): 426 s on 16 vCPUs (AMD EPYC).", "a search for a step's saddles with the learned potential PET-MAD, 2 runs (69 to 78 atoms): 588 to 1,769 s each on 16 vCPUs (AMD EPYC, Intel Xeon).", "a search for a fragment's poses among spectators with the learned potential PET-MAD (78 atoms): 289 s on 16 vCPUs (AMD EPYC).", "rev-vdW-DF2 search for a saddle and its ends in our DFT code, with the learned potential PET-MAD choosing the steps (78 atoms): 1,579 s on 16 vCPUs (Intel Xeon).", "r²SCAN+rVV10 single point on a slab in our DFT code, with a search for lower electronic states, 2 runs (73 to 78 atoms): 95 to 275 s each on 16 vCPUs (AMD EPYC, Intel Xeon).", "optB88-vdW single point on a slab in our DFT code, with a search for lower electronic states, 2 runs (73 to 78 atoms): 36 to 193 s each on 16 vCPUs (AMD EPYC, Intel Xeon).", "RPBE single point on a slab in our DFT code, with a search for lower electronic states, 2 runs (73 to 78 atoms): 32 to 45 s each on 16 vCPUs (AMD EPYC).", "rev-vdW-DF2 force constants of an adsorbate by finite differences in our DFT code (78 atoms): 607 s on 16 vCPUs (Intel Xeon)."]}